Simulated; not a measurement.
{"what": "Modifying a surface, as before an etch: added Br, on bare Mo(110)", "coverage": "4 Br atoms in the cell, which is 4.8 per nm², or 1/3 for each (1×1) cell of the unreconstructed face", "series": "The coverage changes, through 1, 3, 4, 6, 9 and 12 in the cell.", "method": "Plane-wave PAW DFT in our DFT code, with a smooth cutoff centred on 570 eV, a shifted 4×4 mesh, a dipole correction, and Gaussian smearing of 0.2 eV, extrapolated to zero. Slabs and gases were relaxed in r²SCAN+rVV10. RPBE and rev-vdW-DF2 are single points on the r²SCAN+rVV10 structures and lattice, and of those only rev-vdW-DF2 has dispersion. The cell keeps the untreated lattice, so a modified layer can be strained. Energies have no zero-point, thermal or spin–orbit terms, and none is a barrier. Each slab's energy had a search for lower electronic states, spin-polarised ones included. Each gas is the lowest of a few shapes, in each functional's own lowest spin, which needn't be the measured ground state.", "starting_surface": "Mo₆₀, over 83.9 Å². The slab was cut from the bulk crystal, with 5 atomic layers. The lowest 2 are held at the bulk's places.", "search": "Basin hopping with short anneals, on the learned potentials PET-MAD-XS and PET-MAD-S (1.6), which have no spin, tried 8,213 structures, with the added atoms on the surface, in its bonds and beneath it. The lowest structures with other added elements were also tried here, first on a learned potential. The surface's own atoms could move, but none was added or lost. A structure didn't count if a molecule had come off, if two like added atoms had bonded, if one lay among the held atoms, or if it stood over 6 Å above the starting top. DFT calculated 15 of them and relaxed 8, with PET-MAD-S choosing the optimiser's steps. DFT ranked them without spin, apart from the few that had a search for lower states. The lowest in this cell needn't be the real surface's form, nor one that it can reach.", "known_errors": "This kind's check against measurements passed for structures, and missed for energies and levels. In r²SCAN+rVV10, 25 bond lengths of adatoms on metals, Si and Ge were off by a mean 1.3% (0.03 Å), and the commonest site was right in all 30 layers, though for I on Ni(100) the lowest structure was a rebuilt one, and not the measured overlayer. It overbound H, O, Cl and I on metals by a mean 12% of the bond to the free atom (0.41 eV in 14 cases, against a mark of 8%), and by 28% in the four with a halogen. On those 14, rev-vdW-DF2 erred by 12% and RPBE by 5%. They take the lowest calculated coverage, which can be below the measured one. In r²SCAN+rVV10, eight changes of a work function, ionisation energy or electron affinity were off by a mean 38% (0.51 eV, against a mark of 25%), and 11 of 12 measured signs were right. The largest error was 87% (2.6 eV), for O on diamond, where the search found a rebuilt layer that the real surface needn't have. Against nine measured enthalpies of reactions among main-group gases, the bare electronic energies were off by a mean 2% (0.16 eV) in r²SCAN+rVV10, 8% in RPBE, 5% in rev-vdW-DF2 and 2% in HSE06. Against four of tungsten's fluorides, which also lack spin–orbit coupling, r²SCAN+rVV10 overbound by a mean 7% (0.9 eV). Removal energies haven't been checked against measurements, and aren't etch rates. They can jump by several eV between coverages, with how well the hole heals. Of about 1,600 whose remaining atoms another calculation also reached, a fifth were over 10% lower with the rest in its lowest known form. RPBE's removal energies can be far below the others'. In one test each on Si, TiN and HfO₂, relaxing the slabs in RPBE at its own volume raised them by 1, 5 and 19% (up to 0.65 eV), which closed under a fifth of that difference. A second search, twice as hard and from another seed, ended over 0.05 eV a cell above or below the first in 3 of 78 plain overlayers, and in 33 of 76 rebuilt layers. Those 33 differed by a median 3% of the mean reaction energy (0.04 eV), and four by over 10%. On the same structures and one k-point, VASP differed from our DFT code by a mean 0.7% in both 173 reaction energies (0.01 eV) and 100 removal energies (0.03 eV). We relaxed two coverages of F on this face again in r²SCAN+rVV10, on a slab with two more free layers. That moved their mean energies from F₂ by under 1%, and their changes of the work function by at most 0.07 eV (3%).", "lowest_structure_in_r²SCAN+rVV10": "The added atoms lie on the surface, and break none of its back bonds.", "reaction_energies_eV (negative is downhill)": [{"reaction": "1/2 Br₂(g) → Br(surface)", "mean_from_the_starting_surface": {"r²SCAN+rVV10": -3.07, "RPBE": -2.31, "rev-vdW-DF2": -2.82}, "methods_on_its_sign": "they agree", "mean_from_3_to_4_in_the_cell": {"r²SCAN+rVV10": -3.01, "RPBE": -2.19, "rev-vdW-DF2": -2.78}}, {"reaction": "Br(g) → Br(surface)", "mean_from_the_starting_surface": {"r²SCAN+rVV10": -4.24, "RPBE": -3.43, "rev-vdW-DF2": -4.06}, "methods_on_its_sign": "they agree"}, {"reaction": "HBr(g) → Br(surface) + 1/2 H₂(g)", "mean_from_the_starting_surface": {"r²SCAN+rVV10": -2.55, "RPBE": -1.84, "rev-vdW-DF2": -2.38}, "methods_on_its_sign": "they agree"}], "taking_off_an_atom": {"about": "The energy to take one atom of the surface into the gas, alone or with ligands from within 5 Å. PET-MAD-S ranked up to 12 unlike atoms that have enough within that reach, mostly with only their own and the nearest others, and DFT relaxed what the easiest of those left behind. That had no further search, so each value is an upper bound on its reaction's energy in this cell. A lone atom was taken from a modified site. Bonds and moves are net changes, since a like atom can drop into the hole. Only these products were tried.", "from_this_surface": [{"leaves_as": "Mo(g)", "its_unpaired_electrons_in_r²SCAN+rVV10": 6, "energy_eV": {"r²SCAN+rVV10": 7.12, "RPBE": 6.6, "rev-vdW-DF2": 7.85}, "methods_on_the_sign": "they agree", "bonds_cut": {"Mo–Mo": 6, "Mo–Br": 1}, "atoms_tried": 2, "largest_move_of_the_rest_Å": 0.5}, {"leaves_as": "MoBr₄(g)", "its_unpaired_electrons_in_r²SCAN+rVV10": 2, "energy_eV": {"r²SCAN+rVV10": 10.61, "RPBE": 7.74, "rev-vdW-DF2": 10.18}, "methods_on_the_sign": "they agree", "bonds_cut": {"Mo–Mo": 6, "Mo–Br": 11}, "its_ligands": "It had 1 of its 4 ligands, and took 3 from other atoms.", "atoms_tried": 1, "largest_move_of_the_rest_Å": 0.14}], "from_the_starting_surface": [{"leaves_as": "Mo(g)", "its_unpaired_electrons_in_r²SCAN+rVV10": 6, "energy_eV": {"r²SCAN+rVV10": 7.62, "RPBE": 7.07, "rev-vdW-DF2": 8.24}, "methods_on_the_sign": "they agree", "bonds_cut": {"Mo–Mo": 6}, "atoms_tried": 1, "largest_move_of_the_rest_Å": 0.08}]}, "the_modified_layer": {"about": "All in r²SCAN+rVV10, as means over each group. For the surface's own atoms, two numbers are the values before and after the modification. Bonds are judged by distance. A back bond joins two of the starting surface's atoms, other than H and terminal groups, and counts as broken once it's 25% longer or another atom has gone into it. ICOHP (more negative for a stronger covalent bond, and not a bond energy) and the bond order ICOBI come from our DFT code's own, still provisional projection, and compare only between bonds of the same elements. Bader's charges are left out where their basins are in doubt. Löwdin's depend on the projection, and show only trends.", "added_atoms": [{"atoms": "4 Br, bonded to 3 Mo", "height_over_those_Å": 2.13, "Bader_charge_e": -0.56, "Löwdin_charge_e": -0.19, "Br–Mo": {"length_Å": 2.7, "range_Å": [2.64, 2.75], "ICOHP_eV": -1.86, "ICOBI": 0.3}}], "lowest_and_highest_added_atom_over_the_starting_top_Å": [2.14, 2.15], "mean_distance_to_the_nearest_like_added_atom_Å": {"Br": 4.01}, "the_surface's_atoms": [{"atoms": "12 Mo, bonded to 1 Br of the added atoms", "rise_Å": 0.02, "Bader_charge_e": [-0.07, 0.12], "change_of_Löwdin_charge_e": 0.08, "back_bonds_an_atom": {"before": 6.0, "kept": 6.0}, "kept_back_bonds": {"to": "Mo", "length_Å": [2.695, 2.703], "ICOHP_eV": [-2.27, -2.18], "ICOBI": [0.627, 0.592]}}], "broken_back_bonds_in_the_cell": 0}, "levels_eV": {"work_function_before_and_after": {"r²SCAN+rVV10": [4.66, 4.42], "RPBE": [4.38, 4.2], "rev-vdW-DF2": [4.78, 4.5]}, "its_change": {"r²SCAN+rVV10": -0.24, "RPBE": -0.18, "rev-vdW-DF2": -0.28}}, "other_structures": {"others_that_r²SCAN+rVV10_relaxed_to_within_0.01_to_0.2_eV_a_cell": 3}, "structure": {"about": "Relaxed in r²SCAN+rVV10, in Cartesian Å, and without its 36 deepest atoms.", "cell": [[10.428, 0.0, 0.0], [-3.792, 8.044, 0.0], [0.0, 0.0, 28.0]], "added": ["Br 1.75 7.40 12.95", "Br -1.57 3.37 12.95", "Br 2.52 1.99 12.95", "Br 5.84 6.01 12.95"], "others": ["Mo -0.52 4.70 10.84", "Mo 4.78 4.69 10.83", "Mo 6.59 0.68 10.83", "Mo 1.46 0.67 10.83", "Mo 7.12 3.31 10.82", "Mo 0.01 7.34 10.82", "Mo 4.25 2.05 10.82", "Mo -2.86 6.07 10.82", "Mo 9.50 1.95 10.82", "Mo 2.39 5.97 10.82", "Mo 5.19 7.43 10.82", "Mo 1.88 3.41 10.82", "Mo 3.79 6.70 8.69", "Mo 0.47 2.68 8.69", "Mo 6.16 5.36 8.68", "Mo -1.89 4.03 8.68", "Mo 2.84 1.33 8.68", "Mo 5.22 0.01 8.68", "Mo 8.07 1.36 8.67", "Mo 6.63 8.03 8.67", "Mo 0.96 5.38 8.67", "Mo 3.31 4.00 8.67", "Mo 5.69 2.68 8.65", "Mo -1.42 6.70 8.65"]}, "run_times": ["r²SCAN+rVV10 relaxation of the starting surface in our DFT code, with other functionals' single points (60 atoms): 2,404 s on 16 vCPUs (AMD EPYC).", "r²SCAN+rVV10 relaxations of a gas in our DFT code, with other functionals' single points, 6 runs (1 to 5 atoms): 29 to 1,034 s each on 8 vCPUs (AMD EPYC).", "relaxations with the treatment undone, on the learned potential PET-MAD-S (1.6): 32 s on 32 vCPUs (AMD EPYC 9755).", "r²SCAN+rVV10 relaxations of the surfaces that products leave behind, in our DFT code, with other functionals' single points, 2 runs (59 to 63 atoms): 1,392 to 7,960 s each on 32 vCPUs (AMD EPYC, Intel Xeon).", "basin hopping on the learned potentials PET-MAD-XS and PET-MAD-S (1.6), 2 runs (64 atoms): 354 to 701 s each on 16 vCPUs (AMD EPYC, Intel Xeon).", "r²SCAN+rVV10 relaxations of a coverage's candidates in our DFT code, with other functionals' single points (64 atoms): 4,276 s on 32 vCPUs (AMD EPYC).", "relaxations with a learned potential, and not DFT (64 atoms): 2 s on one shared H100."]}